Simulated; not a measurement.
{"formula": "B4C", "space_group": "Cm", "property": "sound speeds, the Debye temperature, and rough estimates of the thermal conductivity", "method": {"name": "Christoffel's equation for sound, starting from the crystal as relaxed in SCAN", "program": "VASP 6.6.1", "run_in": "SCAN", "by_quantity": ["Debye temperature, longitudinal speed of sound, transverse speed of sound: SCAN, from the elastic constants"], "in_general": "The elastic constants, from strained cells in the ground state's own method, give the speeds and the Debye temperature. Cahill's model gives the conductivity of a glass, and Slack's formula a rough one for the crystal, with no scattering calculated and the anharmonicity guessed from Poisson's ratio. In our test on 51 measured crystals, with r²SCAN's elastic constants, Slack's was typically off by a factor of 2.6, either way. The ground state's own program gives the stresses. Our own scripts fit the elastic constants to them, and apply the published formulas.", "caveats": ["Real boron carbide has mostly B₁₁C icosahedra and C–B–C chains, and is rhombohedral because the C takes different places in different icosahedra. In this ordered monoclinic model it always takes the same."]}, "values": {"longitudinal_sound_speed_of_a_polycrystal_in_km/s": 14.5, "shear_sound_speed_of_a_polycrystal_in_km/s": 9.19, "Debye_mean_of_the_sound_speeds_in_km/s": 10.07, "highest_sound_speed_in_any_direction_in_km/s": 15.41, "lowest_sound_speed_in_any_direction_in_km/s": 8.18, "acoustic_impedance_of_a_polycrystal_in_MRayl": 37.1, "Debye_temperature_from_the_elastic_constants_in_K": 1555, "least_lattice_thermal_conductivity_at_300_K_by_Cahill's_model_in_W/(m_K)": 1.85, "lattice_thermal_conductivity_at_300_K_by_Slack's_formula_in_W/(m_K)": 109.3}, "structure": {"cell": {"a": 8.732, "b": 5.583, "c": 5.034, "beta": 118.8}, "sites": [["B", "2a", 0, 0, 0], ["B", "2a", 0.1854, 0, 0.6566], ["B", "2a", 0.3836, 0, 0.6308], ["B", "2a", 0.6941, 0, 0.8086], ["B", "4b", 0.0247, 0.1626, 0.3236], ["B", "4b", 0.1328, 0.2567, 0.1187], ["B", "4b", 0.251, 0.2542, 0.5138], ["B", "4b", 0.357, 0.1611, 0.3043], ["C", "2a", 0.1966, 0, 0.9939], ["C", "2a", 0.573, 0, 0.9234], ["C", "2a", 0.8176, 0, 0.7007]], "relaxed_in": "SCAN", "starting_structure": "a calculated one from the Materials Project"}, "notes_on_the_results": {"notes": ["Sound, from the elastic constants by VASP's SCAN: in a polycrystal 14.50 km/s lengthwise and 9.19 in shear, from a bulk modulus of 250 GPa, a shear modulus of 216 GPa and a density of 2.56 g/cm³. Its acoustic impedance is 37.1 MRayl.", "The three waves' speeds in km/s are 14.46, 8.96 and 8.84 along a; 15.02, 9.83 and 8.21 along b; 14.28, 10.04 and 8.50 along c. Over all directions they range from 8.18 to 15.41.", "Debye temperature: 1555 K, from a mean speed of 10.07 km/s, which is over the single crystal's directions and weights the slowest waves most.", "Cahill's model gives 1.85 W/(m K) at 300 K for the conductivity that its lattice would have as a glass, which is roughly the least that it could have.", "Slack's formula gives 110 W/(m K) at 300 K, for 15 atoms in the primitive cell and a Grüneisen parameter of 1.16, which is only guessed from Poisson's ratio, 0.16. No scattering of phonons was calculated."]}, "run_times": {"this_calculation": ["The learned potential PET-OMat, finite-difference Hessian to precondition DFT's relaxation, 9 runs (15 atoms): 9 to 13 s each on 4 vCPUs (AMD EPYC), summing to 1.7 min.", "VASP, SCAN relaxation in a fixed cell for the elastic constants, 9 runs (15 atoms, 180 k-points): from 73 s (2 steps) to 4.1 min (4 steps) on 16 vCPUs, summing to 21 min.", "Together these used 5.8 vCPU-hours."]}}